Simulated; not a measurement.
{"formula": "CsCd4As3", "space_group": "R-3m", "property": "electric field gradients and quadrupole couplings", "method": {"name": "r²SCAN+rVV10", "program": "dft", "known_error": "In our tests on 74 crystals, 83 quadrupole couplings of various elements lay typically 10% from the measured ones, and within 25% four times in five, though small ones can be far off."}, "notes": ["The gradients are for atoms at rest. Vzz is the tensor's principal value of largest size. A coupling is the size of eQVzz/h, for the isotope's tabulated quadrupole moment Q (Stone, IAEA, INDC(NDS)-0833, 2021). A site's number counts its element's sites in the structure's order."], "caution": "Some of these results are doubtful; see the notes after them.", "values": {"sites": {"Cs": {"Vzz_1e21_V_per_m2": -10.5, "asymmetry": 0.0, "isotope": "133Cs", "quadrupole_coupling_size_MHz": 0.869, "highest_NQR_line_MHz": 0.186}, "Cd1": {"Vzz_1e21_V_per_m2": -8.08, "asymmetry": 0.0}, "Cd2": {"Vzz_1e21_V_per_m2": 16.1, "asymmetry": 0.0}, "As1": {"Vzz_1e21_V_per_m2": -6.23, "asymmetry": 0.0, "Vzz_axis": "along c", "isotope": "75As", "quadrupole_coupling_size_MHz": 46.8, "highest_NQR_line_MHz": 23.4}, "As2": {"Vzz_1e21_V_per_m2": 2.38, "asymmetry": 0.0, "Vzz_axis": "along c (towards a neighbouring Cd)", "isotope": "75As", "quadrupole_coupling_size_MHz": 17.9, "highest_NQR_line_MHz": 8.94}}}, "structure": {"cell": {"a": 4.489, "c": 38.111}, "sites": [["Cs", "3a", 0, 0, 0], ["Cd", "6c", 0, 0, 0.1964], ["Cd", "6c", 0, 0, 0.4164], ["As", "3b", 0, 0, 0.5], ["As", "6c", 0, 0, 0.2659]], "relaxed_in": "r²SCAN+rVV10", "starting_structure": "a calculated one from the Open Quantum Materials Database"}, "ground_state": {"method": "r²SCAN+rVV10", "program": "dft", "energy_above_hull_meV_per_atom": 16, "magnetic_order": "none"}, "notes_on_the_results": {"notes": ["By Löwdin's projections, As1's p orbital along the axis of Vzz holds 1.63 electrons, and the two across it 1.54 each on average; As2's p orbital along the axis of Vzz holds 1.44 electrons, and the two across it 1.49 each on average. These counts move charge from anions to cations, so they compare only between sites with like neighbours, and to about 0.03 electron. In our tests an imbalance of under 0.2 electron followed the gradient poorly.", "At Cs, Cd1 and Cd2, a coarser mesh of k-points may change the gradient by up to a quarter, or by 0.04 × 10²¹ V/m² where it is small.", "The remaining notes are on the crystal's structure and ground state.", "The crystal lies 16 meV per atom above another structure of this formula, a measured one (COD 4326065) in space group P4/mmm.", "The ground state's bands, in r²SCAN+rVV10, touch or overlap only slightly, and that functional can close a real gap."]}, "run_times": {"this_property": ["r²SCAN+rVV10 single point with electric field gradients, 2 runs (8 atoms): 19 s (784 k-points) and 25 s (2,000 k-points) on 16 vCPUs (Intel Xeon).", "r²SCAN+rVV10 single point (8 atoms, 432 k-points): 30 s on 4 vCPUs (Intel Xeon).", "Together these used 14 vCPU-minutes."]}}